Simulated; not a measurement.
{"formula": "Bi2O3", "space_group": "P-42_1c", "property": "point defect", "of": {"defect": "O vacancy", "site": ["O", "8e", 0.1794, 0.2111, 0.5467]}, "method": {"name": "DD-RSH-CAM supercell at one k-point, with the atoms held where r²SCAN left them after a search in PBEsol, and corrected for its size", "program": "VASP 6.6.1, with our DFT code for the band gap and the permittivities, and pydefect 0.10.1 for the correction", "known_error": "Seven anion vacancies' levels were 0.2 eV from measured ones on average."}, "notes": ["VASP then ran DD-RSH-CAM on four of the defect's structures and on the perfect cell, with the atoms held. Those are the states that were stable in r²SCAN or might become so, and the hybrid hasn't tested any other charge. The valence-band top is the perfect cell's highest level, moved by r²SCAN's step from its k-point to the true top, and the gap of 3.3 eV is DD-RSH-CAM's by our DFT code. These values leave out spin–orbit coupling, which narrows the ground state's gap by 0.17 eV. DD-RSH-CAM's share of exact exchange falls from 100% at short range to 18% at long range, which is the inverse of the crystal's electronic permittivity, and is half way between at 0.4 Å.", "In our tests on nine oxides of Zn, Cd or main-group metals, DD-RSH-CAM's gap was always wider than the measured one, by 0.7 eV on average. So this gap may be too wide, and levels may lie nearer one edge or both than is given.", "The remaining notes are on the crystal's structure and ground state.", "A real form can lie above another if it is made at high pressure or temperature. DFT can also misrank two forms, as r²SCAN puts rutile above anatase, and hcp Co above bcc.", "With spin–orbit coupling a gap in r²SCAN is usually too narrow, so it needn't be nearer the real one than the gap without."], "caution": "Some of these results are doubtful; see the notes after them.", "structure": {"cell": {"a": 7.851, "c": 5.637}, "sites": [["Bi", "8e", 0.0271, 0.2586, 0.243], ["O", "4d", 0, 0.5, 0.4018], ["O", "8e", 0.1794, 0.2111, 0.5467]], "relaxed_in": "r²SCAN", "starting_structure": "a measured one from the Crystallography Open Database"}, "values": {"host_band_gap_eV": 3.27, "stable_charges": [2, 0], "further_charges_may_be_stable": true, "transition_levels": [{"charges": "+2/0", "above_valence_band_eV": 3.05, "below_conduction_band_eV": 0.22}]}, "ground_state": {"method": "r²SCAN", "program": "our DFT code", "energy_above_hull_meV_per_atom": 8, "magnetic_order": "none"}, "notes_on_the_results": {"notes": ["Charges from +2 to 0 were calculated, in a supercell of 60 atoms whose images lie 9.7 Å apart. There, at one mean-value k-point, away from Γ, VASP relaxed eight defect structures with PBEsol, and then, with r²SCAN, the best at each charge that the defect held. A relaxation stops, often at its first step in the second functional, once it is predicted to gain under 4 meV more in the first or 8 meV in the second, and that gain is counted. One that runs out of steps may have up to 50 meV left. The size correction (after Kumagai and Oba) uses a static permittivity of 19 to 42 by axis. Of two sites it is on the one that is lowest at a charge of +2, by 1.41 eV in PBEsol. Its other charges were started only there, and on another site its levels may differ.", "As the Fermi level rises through the gap, the defect's charge goes from +2 to 0. (+2/0) lies 3.05 eV above the valence-band top and 0.22 eV below the conduction-band bottom. It takes more than one electron at once (negative U), and there the charge +1 lies 0.20 eV higher by a hydrogen-like estimate. No negative state was found to be stable in the gap.", "Counting from the valence-band top, the study from r²SCAN's energies, in HSE06's gap of 2.7 eV, has (+2/0) at 2.56 eV. That puts (+2/0) 0.11 eV below HSE06's conduction-band bottom.", "At a charge of +2, its 3 nearest Bi (at first 2.12 to 2.38 Å away) move by 0.2 to 0.5 Å outwards. At a charge of 0, its 3 nearest Bi (at first 2.12 to 2.38 Å away) move by up to 0.1 Å outwards and 0.4 Å inwards.", "At a charge of +2, DD-RSH-CAM leaves a force of 0.8 eV/Å, net of any in the perfect cell, on an atom, so that state might gain up to some tenths of an eV by relaxing.", "No run was made at a negative charge, since the search stops where PBEsol shows no level of the defect's own for more electrons, so such a state isn't ruled out.", "The remaining notes are on the crystal's structure and ground state.", "The crystal lies 8 meV per atom above another structure of this formula, a measured one (COD 1526458) in space group P2_1/c.", "Without spin–orbit coupling, a wide gap in r²SCAN of an oxide of Bi is typically within about 10% of the measured edge of absorption."]}, "run_times": {"this_property": ["Our DFT code, r²SCAN DFPT permittivity and Born charges with their ground state (20 atoms, 48 k-points, further k-points of its own for the field's response): 30 s on 16 vCPUs (AMD EPYC).", "Our DFT code, RPA@r²SCAN dielectric matrix at one q-point with its ground state (20 atoms, 2 k-points, 1,449 empty bands, 150 eV screening cutoff): 38 s on 16 vCPUs (AMD EPYC).", "Our DFT code, DD-RSH-CAM single point (20 atoms, 36 k-points): 94 s on 16 vCPUs (AMD EPYC).", "Our DFT code, r²SCAN single point (20 atoms, 24 k-points): 14 s on 4 vCPUs (AMD EPYC).", "Our DFT code, HSE06 single point (20 atoms, 36 k-points): 66 s on 16 vCPUs (AMD EPYC).", "Our DFT code, r²SCAN single point with band energies (20 atoms, 54 k-points, bands at 4 k-points): 16 s on 4 vCPUs (AMD EPYC).", "Our DFT code, r²SCAN DFPT Γ-point phonons, permittivity and Born charges with their ground state (20 atoms, 48 k-points, further k-points of its own for the field's response): 80 s on 16 vCPUs (AMD EPYC).", "pydefect, finite-size charge corrections, 13 runs: 2 to 4 s each on 4 vCPUs, summing to 32 s.", "Its runs, timed or not, include those on the perfect crystal, and the semilocal search for the defect's structures."]}}